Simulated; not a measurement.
{"formula": "Cs2Te2", "space_group": "P-62m", "property": "orbital make-up of the electronic states", "method": {"name": "r²SCAN+rVV10, with Löwdin's projections of the states", "program": "our DFT code", "known_error": "In our tests on 61 crystals, our DFT code and VASP agreed within 0.05 eV on a centre and 1 point on a share nine times in ten, but another choice of orbitals often changes a share by 10 to 60% of itself, and typically moves a centre by 0.1 eV, or by 0.3 for an early metal's d and 0.7 for a metal's p."}, "notes": ["Our DFT code projects the states on free atoms' orbitals, made orthogonal by Löwdin's method, and our own script averages over energy, so counts and shares are approximate.", "A shell's centre is the mean energy of the middle 80% of its filled states, over all its element's atoms, and its marks are the means around their 10% and 90% points. Its count includes its share of the bonds, so a formally empty shell has one too.", "Energies are from the valence-band top, and states are counted down to −17 eV. A shell may have gaps between its marks, so its centre is a mean and needn't be a level. Weight in a distant band can pull a mark far out, and the centre too.", "The shares of the highest filled and the lowest empty state are means over any states that are degenerate with them. Those within 0.3 eV can differ, since a flatter band nearby can outweigh that state.", "The rest of the states lies in shells that aren't named, such as most elements' outer s, or in no orbital, as between the atoms. Most metals' empty p shells aren't projected on, so their neighbours' counts and shares take in part of that weight.", "The empty d shell of Cs isn't projected on, so the other atoms' shares take in part of that weight.", "These states are calculated without spin–orbit coupling, which would split Cs 5p and Te 5p.", "The remaining notes are on the crystal's structure and ground state.", "Without spin–orbit coupling, a narrow gap in r²SCAN+rVV10 of a compound of Sb, Te, Hg or Tl can be too wide as well as too narrow.", "With spin–orbit coupling a gap in r²SCAN+rVV10 is usually too narrow, so it needn't be nearer the real one than the gap without."], "caution": "The crystal's structure or ground state is in some doubt; see the notes after the results.", "values": {"filled_shells": {"Cs 5p": {"electrons_per_atom": 6.0, "centre_eV": -8.61, "lower_mark_eV": -8.9, "upper_mark_eV": -8.4}, "Te 5s": {"electrons_per_atom": 1.8, "centre_eV": -10.1, "lower_mark_eV": -11.4, "upper_mark_eV": -8.1}, "Te 5p": {"electrons_per_atom": 4.8, "centre_eV": -1.39, "lower_mark_eV": -3.6, "upper_mark_eV": -0.2}}, "shares_within_0.3_eV_of_the_valence_band_top_percent": {"Te 5p": 95, "the rest": 5}, "shares_within_0.3_eV_of_the_conduction_band_bottom_percent": {"Te 5p": 82, "Te 5s": 9, "the rest": 9}, "shares_of_the_highest_filled_state_percent": {"Te 5p": 96, "the rest": 4}, "shares_of_the_lowest_empty_state_percent": {"Te 5p": 76, "Te 5s": 11, "the rest": 13}}, "structure": {"cell": {"a": 10.465, "c": 6.624}, "sites": [["Cs", "3f", 0.3206, 0, 0], ["Cs", "3g", 0.6545, 0, 0.5], ["Te", "2e", 0, 0, 0.2895], ["Te", "4h", "1/3", "2/3", 0.2115]], "relaxed_in": "r²SCAN+rVV10", "starting_structure": "a calculated one from the Alexandria database"}, "ground_state": {"method": "r²SCAN+rVV10", "program": "our DFT code", "energy_above_hull_meV_per_atom": 47, "magnetic_order": "none"}, "notes_on_the_results": {"notes": ["The highest energy at which Cs 5p holds most of the states is −8.17 eV, and the next band begins 4.55 eV above that.", "The remaining notes are on the crystal's structure and ground state.", "The crystal lies 47 meV per atom above another structure of this formula, one from the Materials Project in space group Pbam."]}, "run_times": {"this_property": ["Our DFT code, r²SCAN+rVV10 single point with density of states (12 atoms, 80 k-points, 324-point k-mesh for the density of states): 54 s on 16 vCPUs (Intel Xeon)."]}}